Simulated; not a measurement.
{"step": "tmeda* → CH3N(CH3)CH2CHN(CH3)CH3* + H*", "abbreviations": {"tmeda": "tetramethylethylenediamine, C6H16N2"}, "face": "CoSi₂(111)", "about": "Part of a network of reactions for the thermal atomic layer deposition of CoSi2 on itself. The slab was cut from the crystal at rev-vdW-DF2's lattice (a = 5.349 Å), and is 10.7 Å thick, with its lowest 50% of atoms held and Si outermost. In rev-vdW-DF2 it had the lowest surface energy of 18 endings of 9 low-index faces that aren't polar, each in its smallest cell, at chemical potentials midway between those of the film's equilibria with its two neighbouring solids. In rev-vdW-DF2's tests of this slab with Cl, CO and an adatom, a finer k-mesh than the energies' moved an energy of adsorption by up to 0.02 eV (1.6%), a wider cell (where the site was the same) by 0.01 eV (1.2%), and more held layers by 0.09 eV (7.5%), where the percentages are of those energies' mean size.", "method": "Plane-wave PAW DFT in our DFT code. rev-vdW-DF2 made the structures and vibrations, from starts that learned potentials proposed, and r²SCAN+rVV10, optB88-vdW and RPBE are single points on those structures. optB88-vdW is close kin to rev-vdW-DF2, so their agreement shows little, and RPBE has no dispersion, so it binds large fragments too weakly. A star marks what is adsorbed. Each fragment is alone in its cell on a clean face, where a film that grows is crowded and rough. Energies are electronic, with no zero-point energy unless they say so. The slab is Co36Si72, with its lowest 54 atoms held, in a cell of 1.12 nm² by 27.5 Å, with a dipole correction. Its k-mesh is 2×2 shifted for structures and 3×3 shifted for energies, which are extrapolated from a Gaussian smearing of 0.2 eV. Each energy had a search for lower electronic states. rev-vdW-DF2's also tested for a magnet, and the other methods have spin only where it found one. Wavenumbers are with the slab held still, so by the reduced mass the stretch of a bond to one of its atoms is too low, by up to about half where that atom is much the lighter. Reactants and products are each at their lowest found, and apart, from runs that aren't among those timed here. Free molecules and solids were relaxed in rev-vdW-DF2 too, in cells and meshes of their own, and each method has one cutoff for them and the slab. Atoms count as bonded within 1.22 times the sum of their covalent radii plus 0.1 Å, and hollows of different stacking aren't told apart.", "search": "The learned potential PET-MAD began 18 scans and 40 guesses with the bonds half made, and refined the lowest, which it also tried at 24 other places. Another learned potential climbed from 32 copies of the lowest tops. DFT tried 3 of the lowest paths, and a lower one may exist. Moves between sites and conformers are taken to be faster than the step. One calculator jumped between all these structures, which is the likely cause of any warning on its trajectory's energy.", "known_errors": ["Against 15 barriers of small molecules on Ru, Rh, Ir and NiAl, derived from measurements (three are those of functionals that match molecular beams, one of them RPBE), the mean absolute error was 0.41 eV (46% of the mean size) in rev-vdW-DF2, 0.50 (55%) in r²SCAN+rVV10, 0.35 (39%) in optB88-vdW and 0.16 (18%) in RPBE. On average rev-vdW-DF2 put the 7 from the gas 0.56 eV (77%) too low, the 5 splittings on the surface 0.29 eV (31%) too low and the 3 recombinations 0.28 eV (22%) too high. In rev-vdW-DF2, 29 differences between them of over 0.2 eV (0.87 on average) were 58% off, and 86% had the right sign. So rev-vdW-DF2 missed our pass mark (0.2 eV and 25%, with differences under 50% off and 85% right in sign). RPBE met it. Trends between faces are barely tested. No measured case had a halogen, a precursor or a large ligand, or was on Mo or a silicide.", "A random 162 steps were searched again on PET-MAD alone, about three times as hard and from another seed. In rev-vdW-DF2 its top was over 0.1 eV lower (about 14% of a typical barrier) in 24, and that much higher in 11. Only 10 of the lower ones were converged saddles that lead to the products, and those were at most 0.5 eV lower.", "As a test of the program alone, VASP made r²SCAN+rVV10 single points on the same structures for 1099 steps of smaller fragments without spin. Its barriers differed from our DFT code's by a mean 0.004 eV (0.6% of their mean size), and by at most 0.03."], "outcome": "The top is a saddle that was converged on DFT's forces, with a negative curvature along its mode. DFT relaxations from its two sides gave the structures before and after it. Those could stop at 0.05 eV/Å, so either may be a shelf and no true minimum.", "top_above_the_reactants_eV": {"rev-vdW-DF2": 1.13, "r²SCAN+rVV10": 1.06, "optB88-vdW": 1.26, "RPBE": 1.21, "range": "0.20 eV, 17% of their mean size (0.20 eV without RPBE)"}, "top_above_the_free_molecule_eV": {"rev-vdW-DF2": -0.51, "r²SCAN+rVV10": -0.82, "optB88-vdW": -0.43, "RPBE": 1.26, "range": "2.08 eV, 275% of their mean size (0.39 eV without RPBE)", "signs": "differ, but only by RPBE's"}, "reaction_energy_eV": {"rev-vdW-DF2": 0.04, "r²SCAN+rVV10": -0.22, "optB88-vdW": 0.16, "RPBE": 0.25, "range": "0.47 eV, 281% of their mean size (0.38 eV without RPBE)", "signs": "differ"}, "rates": {"about": "By transition-state theory, at kT/h over the highest in free energy of the top and the two sides, with no tunnelling, diffusion or count of equivalent paths. Where two fragments meet, a constant is per site, and is to be multiplied by both coverages. The adsorbate's atoms vibrate harmonically on a rigid slab, with imaginary modes and those under 50 cm⁻¹ raised to that, which understates the entropy of what is loosely bound.", "°C": [200, 300, 400], "forward": {"rev-vdW-DF2_zero_point_change_to_the_top_eV": -0.16, "rev-vdW-DF2_prefactor_over_the_top_at_300_°C_per_s": "6.9e+12", "log10_rate_constant_per_s": {"rev-vdW-DF2": [2.4, 4.3, 5.6], "r²SCAN+rVV10": [3.3, 5.0, 6.2], "optB88-vdW": [1.0, 3.2, 4.7], "RPBE": [1.6, 3.6, 5.1], "range": [2.3, 1.8, 1.5], "range_without_RPBE": [2.3, 1.8, 1.5]}}, "backward": {"rev-vdW-DF2_zero_point_change_to_the_top_eV": -0.03, "rev-vdW-DF2_prefactor_over_the_top_at_300_°C_per_s": "3.8e+13", "log10_rate_constant_per_s": {"rev-vdW-DF2": [2.2, 4.2, 5.7], "r²SCAN+rVV10": [0.2, 2.6, 4.3], "optB88-vdW": [2.1, 4.2, 5.6], "RPBE": [3.7, 5.5, 6.7], "range": [3.5, 2.9, 2.4], "range_without_RPBE": [2.0, 1.6, 1.4]}}, "from_the_gas": {"about": "Of an ideal gas that is trapped at every collision, and then either leaves or takes this step, on 15 sites a nm².", "collisions_per_site_and_s_at_10_Pa": [7500.0, 6800.0, 6300.0], "log10_chance_per_collision": {"rev-vdW-DF2": [-0.6, -1.4, -2.0], "r²SCAN+rVV10": [0.0, 0.0, -0.2], "optB88-vdW": [-1.3, -2.1, -2.6], "RPBE": [-19.4, -17.0, -15.2], "range": [19.4, 17.0, 15.0], "range_without_RPBE": [1.3, 2.1, 2.4]}}}, "in_rev-vdW-DF2": {"apart": {"tmeda*": "N to 1 Si (×2)", "CH3N(CH3)CH2CHN(CH3)CH3*": "N to 1 Si (×2); C to 1 Co", "H*": "H to 1 Co and 1 Si"}, "along_the_path": {"before": {"eV_against_the_top_on_the_structures_mesh": -0.8, "parting_C10–H11_Å": 1.1, "bonded": "N to 1 Si"}, "top": {"eV_against_the_top_on_the_structures_mesh": 0.0, "parting_C10–H11_Å": 1.43, "bonded": "N to 1 Si; C to 1 Co; H to 1 Co"}, "after": {"eV_against_the_top_on_the_structures_mesh": -0.53, "parting_C10–H11_Å": 2.22, "bonded": "N to 1 Si (×2); C to 1 Co and 1 Si; H to 1 Co and 1 Si"}}, "at_the_top": {"bonds_to_the_slab_Å": {"N5–Si(s)": [2.06], "C10–Co(s)": [2.22], "H11–Co(s)": [1.53]}, "own_bonds_Å": {"C1–N5": 1.48, "N5–C6": 1.48, "N5–C10": 1.49, "C10–C13": 1.53, "C13–N16": 1.48, "N16–C17": 1.47, "N16–C21": 1.47}, "bader_charge_e": -0.16, "bader_charges_e": {"C1": 0.28, "N5": -1.11, "C6": 0.28, "C10": 0.12, "C13": 0.31, "N16": -0.99, "C17": 0.3, "C21": 0.3}, "work_function_eV": {"clean": 5.15, "with_it": 3.15}, "d_band_centre_of_the_bonded_atoms_when_clean_eV": -1.26, "largest_move_of_a_slab_atom_Å": 0.32, "wavenumbers_cm-1": "803i 61 89 100 108 148 193 199 211 232 243 255 271 274 291 346 424 425 436 482 538 556 732 796 836 928 963 1001 1005 1014 1042 1068 1074 1083 1120 1151 1164 1198 1230 1236 1258 1316 1356 1383 1390 1411 1414 1416 1419 1422 1426 1438 1441 1444 1445 1446 1922 2887 2892 2898 2900 2922 2927 2966 2993 2995 2996 3003 3026 3027 3029 3034", "structure_Å": "C1 0.00 0.00 2.82; H2 -0.27 0.28 3.85; H3 0.61 0.78 2.34; H4 0.58 -0.93 2.83; N5 -1.21 -0.23 2.00; C6 -2.04 -1.31 2.59; H7 -1.45 -2.24 2.58; H8 -2.94 -1.47 1.98; H9 -2.32 -1.05 3.62; C10 -1.98 1.01 1.70; H11 -3.13 0.46 1.06; H12 -1.22 1.74 1.39; C13 -2.80 1.64 2.82; H14 -3.76 1.11 2.97; H15 -2.25 1.62 3.78; N16 -3.08 3.03 2.43; C17 -2.04 3.95 2.93; H18 -2.06 3.99 4.04; H19 -1.05 3.64 2.58; H20 -2.23 4.96 2.53; C21 -4.41 3.46 2.89; H22 -4.46 3.44 4.00; H23 -5.18 2.81 2.47; H24 -4.60 4.48 2.53; Si(s) -0.82 -0.45 -0.01; Co(s) -2.76 0.83 -0.38"}}, "notes": ["No barrier was sought between the gas and its adsorbed state."], "run_times": ["a search for a fragment's poses with the learned potential PET-MAD (132 atoms): 1,168 s on 16 vCPUs (Intel Xeon).", "a search for a step's saddles with the learned potential PET-MAD (132 atoms): 1,363 s on 16 vCPUs (AMD EPYC).", "rev-vdW-DF2 search for a saddle and its ends in our DFT code, with the learned potential PET-MAD choosing the steps (132 atoms): 972 s on 16 vCPUs (AMD EPYC).", "rev-vdW-DF2 relaxation of a slab in our DFT code (108 atoms): 32 s on 16 vCPUs (AMD EPYC).", "rev-vdW-DF2 single point on a slab in our DFT code, with a search for lower electronic states, 3 runs (108 to 132 atoms): 19 to 1,178 s each on 16 vCPUs (AMD EPYC, Intel Xeon).", "r²SCAN+rVV10 single point on a slab in our DFT code, with a search for lower electronic states, 2 runs (108 to 132 atoms): 115 to 165 s each on 16 vCPUs (AMD EPYC).", "optB88-vdW single point on a slab in our DFT code, with a search for lower electronic states, 2 runs (108 to 132 atoms): 45 to 122 s each on 16 vCPUs (AMD EPYC, Intel Xeon).", "RPBE single point on a slab in our DFT code, with a search for lower electronic states, 2 runs (108 to 132 atoms): 34 to 51 s each on 16 vCPUs (AMD EPYC).", "searches for saddles and their ends with a learned potential, and not DFT (132 atoms): 28 s on one shared H100.", "rev-vdW-DF2 force constants of an adsorbate by finite differences in our DFT code, 4 runs (132 atoms): 509 to 1,697 s each on 16 vCPUs (AMD EPYC, Intel Xeon)."]}